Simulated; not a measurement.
{"formula": "HgCd4Te5", "space_group": "R3m", "property": "refractive index and optical absorption", "method": {"name": "r²SCAN with spin–orbit coupling, by independent particles, with the shift that would give HSE06's gap without the coupling, and without excitons, local fields or phonons", "program": "dft", "known_error": "In our tests it missed 15 measured gaps of compounds of Tl, Pb or Bi by 0.4 eV on average, mostly too low, and eight refractive indices were 4% too high."}, "notes": ["Each transition is smeared by 0.1 eV, which limits how well an onset is placed.", "The onsets share the error of HSE06's gap. In our tests on 150 semiconductors to which it gave 1 to 4 eV, HSE06 missed the measured gap by 0.3 eV on average, and was up to about 1 eV too narrow in ionic ones.", "The remaining notes are on the crystal's structure and ground state.", "The ground state's two gaps alone don't show whether spin–orbit coupling has inverted the bands.", "Without spin–orbit coupling, a narrow gap in r²SCAN+rVV10 of a compound of Sb, Te, Hg or Tl can be too wide as well as too narrow.", "With spin–orbit coupling a gap in r²SCAN+rVV10 is usually too narrow, unless the bands are inverted, so it needn't be nearer the real one than the gap without."], "caution": "Some of these results are doubtful; see the notes after them.", "structure": {"cell": {"a": 4.61, "c": 56.435}, "sites": [["Hg", "3a", 0, 0, 0], ["Cd", "3a", 0, 0, 0.2], ["Cd", "3a", 0, 0, 0.3999], ["Cd", "3a", 0, 0, 0.5999], ["Cd", "3a", 0, 0, 0.8], ["Te", "3a", 0, 0, 0.0501], ["Te", "3a", 0, 0, 0.25], ["Te", "3a", 0, 0, 0.45], ["Te", "3a", 0, 0, 0.6499], ["Te", "3a", 0, 0, 0.85]], "relaxed_in": "r²SCAN+rVV10", "starting_structure": "a calculated one from the Alexandria database"}, "values": {"refractive_index_at_long_wavelengths": 2.88, "electronic_permittivity": 8.31, "refractive_index_at_589_nm": 3.14, "refractive_index_at_589_nm_by_polarisation": {"across c": 3.12, "along c": 3.19}, "birefringence_at_long_wavelengths": 0.055, "birefringence_at_589_nm": 0.068, "abbe_number": null, "onset_of_direct_absorption_at_1_per_μm_eV": 0.78, "onset_above_band_gap_eV": 0.0, "onset_of_direct_absorption_at_10_per_μm_eV": 2.45, "direct_absorption_at_589_nm_per_μm": 8.2, "efficiency_of_an_ideal_solar_cell_0.5_μm_thick_by_direct_absorption_percent": 23.7}, "ground_state": {"method": "r²SCAN+rVV10", "program": "dft", "energy_above_hull_meV_per_atom": 2, "magnetic_order": "none"}, "notes_on_the_results": {"notes": ["Every transition is moved up by 0.38 eV, which without the coupling would make the least direct gap 1.03 eV, as in HSE06. The coupling narrows r²SCAN's least direct gap by 0.25 eV, to 0.40 eV, which the shift makes 0.78 eV. It narrows r²SCAN's band gap by 0.25 eV, and the same change turns the 1.03 eV in HSE06 into 0.78 eV.", "The polarisations' onsets lie close together: their spread, from where one reaches 1 per μm to where all do, is 0.03 eV.", "Up to 8 eV, the mean ε₂, smoothed, has peaks of 14 at 5.2 eV and 8.8 at 6.4 eV.", "Light of 589 nm lies above the direct gap, so the index there is the real part of a complex one, which we haven't tested and which can change fast with the wavelength. The mean index rises by 0.3133 from 656 to 486 nm, for an Abbe number of 6.8, which doesn't count, since the crystal absorbs at or near those wavelengths.", "Sunlight (AM1.5G) offers 55.7 mA/cm² above the band gap of 0.78 eV, of which a film 500 nm thick on a mirror, with no reflection at its front, absorbs 51.9. With only the radiative loss of a perfect absorber with that gap, a film's efficiency would be 23.7%.", "Without the coupling, by the same functional and shift, absorption would reach 1 per μm at 1.16 eV, which is 0.13 eV above its band gap of 1.03 eV; the spread between polarisations would be 0.20 eV; at 589 nm the absorption would be 6.0 per μm and the index 3.08; a film's efficiency would be 29.7%."]}, "run_times": {"this_property": ["r²SCAN single point, 2 runs (10 atoms): 9 s (25 k-points) and 20 s (128 k-points) on 4 vCPUs (AMD EPYC).", "r²SCAN single point with band energies (10 atoms, 100 k-points, bands at 58 k-points): 12 s on 16 vCPUs (AMD EPYC).", "r²SCAN single point with band energies (10 atoms, 100 k-points, bands at 7 k-points): 15 s on 4 vCPUs (AMD EPYC).", "HSE06 single point (10 atoms, 49 k-points): 19 s on 16 vCPUs (AMD EPYC).", "r²SCAN+SOC single point with band energies (10 atoms, 49 k-points, with a search for the band edges over many further k-points): 23 s on 16 vCPUs (AMD EPYC).", "r²SCAN+SOC single point with independent-particle optics (10 atoms, 100 k-points, 2,700-point k-mesh for the optics, 120 empty bands): 17 min on 32 vCPUs (AMD EPYC).", "r²SCAN single point with independent-particle optics (10 atoms, 100 k-points, 2,700-point k-mesh for the optics, 60 empty bands): 3.6 min on 16 vCPUs (AMD EPYC).", "r²SCAN single point with independent-particle optics (10 atoms, 121 k-points, 60 empty bands): 8.9 min on 4 vCPUs (AMD EPYC).", "Together these used 11 vCPU-hours."]}}